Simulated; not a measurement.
{"reaction": "WBr2 → WBr + Br", "what": "Loss of Br from tungsten dibromide as a radical, in the gas", "about": "Each species is calculated as one uncharged molecule in vacuum, in its lowest form found, whatever its form in a real solid, liquid or vapour. Molecules are chosen to fill series, and some have never been made.", "series": ["Loss of Br from MBr2 as a radical, in the gas", "Loss of X from WX2 as a radical, in the gas", "Loss of Br from WBrₙ as a radical, in the gas"], "method": {"program": "The DFT code, in Gaussian basis sets, with all electrons and scalar relativity (X2C).", "structures": "Shapes, conformers and spins were searched with the learned potential OrbMol-v2. The lowest few of each spin were then relaxed in PBE0-D3(BJ), which also gave the harmonic vibrations. That used x2c-TZVPPall on C and H, and the energies' basis on other atoms.", "energies": "Single points on those structures, each with a search for lower electronic states, in x2c-TZVPPall (quadruple zeta from K on) with added diffuse functions, and with no counterpoise correction. Open shells are unrestricted, and so is a singlet where that lowers it. Each species has the spin that is lowest in ωB97M-V, which is the main method. ωB97M(2) is a double hybrid. Its second-order term can fail badly for a partly filled d shell, above all in the first row.", "CCSD(T)": "On restricted Hartree–Fock orbitals, in x2c-TZVPPall, plus MP2's change on going to x2c-QZVPPall with added diffuse functions. Hf to Hg instead have cc-pwCVTZ-PP and cc-pwCVQZ-PP, with core potentials. The valence is correlated, with any shells just under it, and the rest is frozen. It isn't extrapolated to a complete basis.", "thermal_terms": "An ideal gas at 1 bar, of rigid rotors with PBE0-D3(BJ)'s unscaled harmonic vibrations. The entropy of modes under about 100 cm⁻¹ is damped by Grimme's formula. Only one conformer counts, so entropies and free energies of floppy molecules are rough. All the methods share these terms, and the spin–orbit shift.", "charges_and_bond_orders": "Intrinsic charges and spin populations come from the DFT code's own form of intrinsic atomic orbitals, and bond orders are Wiberg–Mayer indices in similar orbitals.", "spin_orbit_coupling": "Its shift is that of self-consistent two-component PBE0, in a triple-zeta basis with spin–orbit core potentials on heavy atoms. A light degenerate radical has its first-order lowering instead, and a free F, Cl or Br atom has its hydride's shift plus that lowering (an atom's from the DFT code's built-in PBE atom)."}, "check_against_measurements": "On 30 measured transition metals' bond enthalpies (nearly all to F, Cl or methyl, and none of them to Zr or Hf), ωB97M-V is off by a mean of 18 kJ/mol (4.8%), and passes the marks that were set beforehand. Its changes between like molecules are 23% off, and 47 of the 49 clear ones have the right sign. The other methods' mean errors are PBE0-D3(BJ) 3.7%, r²SCAN-D4 6.2%, ωB97M(2) 5.3%, CCSD(T) 3.8% on 25. CCSD(T)'s leaves out 1 case with a free Cu atom or opposed spins, withheld by a rule made after this check showed that such values can be far off.", "check_of_the_search": "Of 139 random reactions that were searched again, with 2.5 times the effort and other random starts, 0 of 263 species and 2 of 32 saddles came out over 4 kJ/mol lower. The largest fall in a barrier was 41 kJ/mol (13%). The reaction enthalpies moved by a mean of 0.1 kJ/mol (0.04%). That leaves out 1 whose repeat hadn't ended.", "doubts": ["Some of these results are doubtful; see the notes after them."], "products_less_reactants": {"enthalpy_at_298_K_kJ_per_mol": {"ωB97M-V": 368.1, "PBE0-D3(BJ)": 372.9, "r²SCAN-D4": 378.2, "ωB97M(2)": 383.7, "CCSD(T)": 376.0}, "agreement": "The 5 values agree on its sign. They span 16 kJ/mol, or 4% of ωB97M-V's.", "its_parts_kJ_per_mol": {"ωB97M-V electronic energy": 379.5, "spin–orbit shift": -11.0, "PBE0-D3(BJ) zero-point energy": -1.8, "heating to 298 K": 1.5}, "PBE0-D3(BJ)_entropy_at_298_K_J_per_mol_K": 113, "ωB97M-V_Gibbs_energy_at_1_bar_kJ_per_mol": {"298 K": 335, "500 K": 311, "700 K": 287}, "D3(BJ)_dispersion's_part_of_PBE0's_value_kJ_per_mol": 4.6}, "the_broken_bond_in_PBE0-D3(BJ)": {"ligand": "Br", "distances_Å": {"W–Br": 2.399}, "bond_order": 0.98, "relaxed_force_constant_N_per_m": 227, "ligand's_intrinsic_charge_e": -0.35, "ligand's_Bader_charge_e": -0.53, "electronic_energy_to_part_the_unrelaxed_fragments_kJ_per_mol": 383, "their_relaxation_afterwards_kJ_per_mol": {"the rest": 0, "the ligand": 0}}, "ceilings_on_the_rate": {"method": "A rough ceiling, as no path was searched: the equilibrium constant, times the rate at which the two products would rejoin if every collision of hard spheres 5 Å across did so, and at most kT/h. A barrier to rejoining, a change of spin or the need to line up makes the real rate lower, perhaps by powers of ten. It's the forward rate alone, in the high-pressure limit, so a small molecule at a reactor's pressure can be far slower, and a surface far faster. The rates aren't checked against measurements, and an error of 10 kJ/mol changes one 8-fold at 300 °C. The methods share their entropies, whose error can be tenfold too, and isn't in the spread.", "200 °C": {"log10_of_the_rate_per_s": {"ωB97M-V": -25.0, "PBE0-D3(BJ)": -25.5, "r²SCAN-D4": -26.1, "ωB97M(2)": -26.7, "CCSD(T)": -25.8}, "spread_across_methods_in_powers_of_ten": 1.7, "in_ωB97M-V": {"set_by": "the products' parting", "ΔH_kJ_per_mol": 368, "log10_of_the_prefactor_of_exp(−ΔH/RT)_per_s": 15.7}}, "300 °C": {"log10_of_the_rate_per_s": {"ωB97M-V": -17.9, "PBE0-D3(BJ)": -18.3, "r²SCAN-D4": -18.8, "ωB97M(2)": -19.3, "CCSD(T)": -18.6}, "spread_across_methods_in_powers_of_ten": 1.4, "in_ωB97M-V": {"set_by": "the products' parting", "ΔH_kJ_per_mol": 368, "log10_of_the_prefactor_of_exp(−ΔH/RT)_per_s": 15.7}}, "400 °C": {"log10_of_the_rate_per_s": {"ωB97M-V": -12.9, "PBE0-D3(BJ)": -13.3, "r²SCAN-D4": -13.7, "ωB97M(2)": -14.1, "CCSD(T)": -13.5}, "spread_across_methods_in_powers_of_ten": 1.2, "in_ωB97M-V": {"set_by": "the products' parting", "ΔH_kJ_per_mol": 368, "log10_of_the_prefactor_of_exp(−ΔH/RT)_per_s": 15.7}}}, "species": [{"species": "WBr2", "name": "tungsten dibromide", "formula": "Br2W", "spin": "quintet", "⟨S²⟩_in_ωB97M-V": 6.015, "spins_tried": ["singlet", "triplet", "quintet"], "electronic_energies_of_other_low_spins_over_this_one_kJ_per_mol": {"triplet": {"ωB97M-V": 19.4, "PBE0-D3(BJ)": 57.5, "r²SCAN-D4": 59.5, "ωB97M(2)": 20.4}, "broken-symmetry singlet (a mixture of spins, with ⟨S²⟩ = 1.00 in ωB97M-V)": {"ωB97M-V": 53.6, "PBE0-D3(BJ)": 81.1, "r²SCAN-D4": 58.8, "ωB97M(2)": 56.5}}, "starts_relaxed": {"by the learned potential": 30, "by DFT, until clearly higher": 9}, "in_PBE0-D3(BJ)": {"bonds_to_the_centre": [{"ligand": "Br", "count": 2, "distances_Å": {"W–Br": 2.399}, "bond_order": 0.98, "relaxed_force_constant_N_per_m": 227, "ligand's_intrinsic_charge_e": -0.35}], "angles_degrees": {"Br–W–Br": [144]}, "centre's_charge_e": {"intrinsic": 0.7, "Bader": 1.05}, "centre's_intrinsic_spin_population": 3.97, "dipole_moment_D": 1.27, "highest_filled_level_eV": -6.07, "orbital_gap_eV": 2.59, "zero_point_energy_kJ_per_mol": 3.4, "entropy_at_298_K_J_per_mol_K": 340, "strongest_harmonic_infrared_bands_[cm⁻¹,km/mol]": [[243, 3], [283, 59]], "atoms_Å": "W 0.000 0.000 0.000; Br 1.866 1.422 -0.502; Br -2.320 -0.382 -0.475"}}, {"species": "WBr", "name": "tungsten monobromide", "formula": "BrW", "spin": "sextet", "⟨S²⟩_in_ωB97M-V": 8.761, "spins_tried": ["doublet", "quartet", "sextet"], "electronic_energies_of_other_low_spins_over_this_one_kJ_per_mol": {"broken-symmetry quartet (a mixture of spins, with ⟨S²⟩ = 4.22 in ωB97M-V)": {"ωB97M-V": 61.4, "PBE0-D3(BJ)": 84.0, "r²SCAN-D4": 72.0, "ωB97M(2)": 74.5}}, "starts_relaxed": {"by the learned potential": 30, "by DFT, until clearly higher": 3}, "in_PBE0-D3(BJ)": {"bonds_to_the_centre": [{"ligand": "Br", "count": 1, "distances_Å": {"W–Br": 2.409}, "bond_order": 1.02, "relaxed_force_constant_N_per_m": 219, "ligand's_intrinsic_charge_e": -0.39}], "centre's_charge_e": {"intrinsic": 0.39, "Bader": 0.54}, "centre's_intrinsic_spin_population": 4.94, "dipole_moment_D": 3.19, "highest_filled_level_eV": -5.95, "orbital_gap_eV": 3.27, "zero_point_energy_kJ_per_mol": 1.5, "entropy_at_298_K_J_per_mol_K": 278, "strongest_harmonic_infrared_bands_[cm⁻¹,km/mol]": [[258, 16]], "atoms_Å": "W 0.000 0.000 0.000; Br -2.379 -0.077 -0.369"}}, {"species": "Br", "name": "bromine atom", "formula": "Br", "smiles": "[Br]", "spin": "doublet", "⟨S²⟩_in_ωB97M-V": 0.752}], "notes_on_the_results": {"doubts": ["In ωB97M-V the triplet of WBr2 is only 19 kJ/mol higher, which is too little to be sure of its spin."]}, "run_times": ["search over shapes, conformers and spins, with the learned potential OrbMol-v2, 2 runs (2 to 3 atoms): 12 to 13 s each on 4 vCPUs (AMD EPYC).", "PBE0-D3(BJ) relaxations and vibrations, in the DFT code, 3 runs (1 to 3 atoms): 7 to 4,059 s each on 4 vCPUs (AMD EPYC, Intel Xeon).", "single points in four functionals, with PBE0's charges and bond orders, in the DFT code, 6 runs (1 to 3 atoms): 12 to 423 s each on 4 vCPUs (AMD EPYC, Intel Xeon).", "PBE0 single points without and with spin–orbit coupling, in the DFT code, 3 runs (2 to 3 atoms): 3 to 33 s each on 4 vCPUs (AMD EPYC).", "CCSD(T) in a triple-zeta basis, and MP2 in a quadruple-zeta one, in the DFT code, 2 runs (2 to 3 atoms): 39 to 112 s each on 8 vCPUs (AMD EPYC).", "CCSD(T) in a triple-zeta basis, and MP2 in a quadruple-zeta one, in the DFT code (1 atoms): 4 s on 4 vCPUs (AMD EPYC).", "PBE0-D3(BJ) single points of the two unrelaxed fragments, in the DFT code (2 atoms): 14 s on 4 vCPUs (AMD EPYC)."]}